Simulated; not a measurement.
{"formula": "Pb4CdTe5", "space_group": "I4/mmm", "property": "refractive index and optical absorption", "method": {"name": "r²SCAN+rVV10 by independent particles, moved to HSE06's gap, without excitons, local fields, phonons or spin–orbit coupling", "program": "dft", "known_error": "In our test on PbTe, whose gap spin–orbit coupling nearly closes, this method falsely made it a solar cell of 28% efficiency."}, "notes": ["The onsets share the error of HSE06's gap. In our tests on 56 compounds of Tl, Pb or Bi, HSE06 without spin–orbit coupling missed the measured gap by 0.5 eV on average, and was usually too wide.", "Coordinates of k are in the reciprocal axes of the conventional cell.", "The remaining notes are on the crystal's structure and ground state.", "The ground state's two gaps alone don't show whether spin–orbit coupling has inverted the bands.", "Without spin–orbit coupling, the gap in r²SCAN+rVV10 of a compound of Pb, Bi or Po can be far wider than the real one, as it is in PbTe and Bi₂Te₃.", "With spin–orbit coupling a gap in r²SCAN+rVV10 is usually too narrow, unless the bands are inverted, so it needn't be nearer the real one than the gap without."], "caution": "Some of these results are doubtful; see the notes after them.", "structure": {"cell": {"a": 4.549, "c": 31.856}, "sites": [["Pb", "4e", 0, 0, 0.1988], ["Pb", "4e", 0, 0, 0.4022], ["Cd", "2a", 0, 0, 0], ["Te", "2b", 0, 0, 0.5], ["Te", "4e", 0, 0, 0.0937], ["Te", "4e", 0, 0, 0.2994]], "relaxed_in": "r²SCAN+rVV10", "starting_structure": "a calculated one from the Alexandria database"}, "values": {"refractive_index_at_long_wavelengths": 4.57, "electronic_permittivity": 20.9, "refractive_index_at_589_nm": 6.73, "refractive_index_at_589_nm_by_polarisation": {"across c": 6.84, "along c": 6.52}, "birefringence_at_long_wavelengths": 0.092, "birefringence_at_589_nm": 0.311, "abbe_number": null, "onset_of_direct_absorption_at_1_per_μm_eV": 1.39, "onset_above_band_gap_eV": 0.75, "onset_of_direct_absorption_at_10_per_μm_eV": 1.7, "direct_absorption_at_589_nm_per_μm": 83, "efficiency_of_an_ideal_solar_cell_0.5_μm_thick_by_direct_absorption_percent": 10.8}, "ground_state": {"method": "r²SCAN+rVV10", "program": "dft", "energy_above_hull_meV_per_atom": 39, "magnetic_order": "none"}, "notes_on_the_results": {"notes": ["Spin–orbit coupling takes much of HSE06's least direct gap, so this spectrum, which lacks it, may be far from the real one.", "Every transition is moved up by 0.21 eV, which makes the least direct gap 1.33 eV, as in HSE06. The band gap in HSE06 is 0.64 eV, and without phonons nothing is absorbed between the two.", "The transition across r²SCAN+rVV10's least direct gap, at the zone-boundary point k = (0, 0, 1), is allowed: its Kane energy 2|p|²/m is 3.31 eV, as a mean over polarisations (0.00 across c and 9.9 along c).", "The polarisations' onsets lie close together: their spread, from where one reaches 1 per μm to where all do, is 0.08 eV.", "Up to 8 eV, the mean ε₂, smoothed by 0.1 eV, has peaks of 50 at 2.4 eV and 5.0 at 7.3 eV.", "Light of 589 nm lies above the direct gap, so the index there is the real part of a complex one, which we haven't tested and which can change fast with the wavelength. The mean index doesn't rise from 656 nm to 486, where it is 7.34 and 4.69, so it has no Abbe number.", "Sunlight (AM1.5G) offers 61.1 mA/cm² above the band gap of 0.64 eV, of which a film 500 nm thick on a mirror, with no reflection at its front, absorbs 33.5 by direct transitions. With only the radiative loss of a perfect absorber with that gap, a film's efficiency would be 10.8%. With so indirect a gap a real film also absorbs with a phonon's help, as silicon does, and could be far more efficient.", "Spin–orbit coupling, which is left out, narrows the least direct gap by 0.90 eV, and may move the onsets by as much. A solar cell's efficiency could be far from this one.", "Spin–orbit coupling may invert these bands, which would make this spectrum's edge false."]}, "run_times": {"this_property": ["HSE06 single point with band energies (10 atoms, 49 k-points, bands at 6 k-points): 51 s on 16 vCPUs (Intel Xeon).", "r²SCAN+rVV10 single point with independent-particle optics (10 atoms, 128 k-points, 64-point k-mesh for the optics, 136 bands, k·p interpolation between the k-points): 1.8 min on 4 vCPUs (Intel Xeon).", "r²SCAN+rVV10 single point with independent-particle optics (10 atoms, 128 k-points, 1 k-point for the optics, 17 empty bands): 54 s on 4 vCPUs (Intel Xeon).", "Together these used 24 vCPU-minutes."]}}